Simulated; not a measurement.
{"material": "TaRh₃ on AlGaAs₂(001)", "family": "metallic compounds on III–V and II–VI semiconductors", "design": {"semiconductor": "AlGaAs2", "face": "(001)", "contact": "TaRh3"}, "name": "TaRh₃ on AlGaAs₂(001)", "semiconductor": "AlGaAs2", "semiconductor_face": "(001)", "contact": "TaRh3", "contact_structure": "relaxed from COD 1537859", "contact_space_group": "Pm-3m", "spin": "none, so any magnetic order is left out", "terminating_element": null, "segregated_element": null, "method": "Periodic cells of alternating semiconductor and contact, each with two interfaces and its own orientation of the contact, which takes the strain. The learned potential PET-MAD chose each cell's endings and arrangement. Our DFT code then relaxed all but the semiconductor's middle in r²SCAN (PAW, 480 eV). A barrier joins r²SCAN's Fermi level to the bulk's HSE06 band edges through the electrostatic potential in that middle, with spin–orbit coupling in the valence edge. It and the interface energy are means of the cell's two interfaces. The interface energy is against the bulk semiconductor and the strained contact, whose strain energy is the learned potential's, at the chemical potentials given, which are in the middle of any range that is left free, and against the pure element for any added atoms. That with no reservoir has each cell at the potentials that favour it least, of those that the two crystals allow with the difference between the two mixed elements held as given. A relaxation has settled once its forces are under 0.12 eV/Å and the next step promises under 0.03 eV, or once they are under 0.35 eV/Å and two steps have gained under 0.03 eV.", "check_against_measurements": {"summary": "This method failed its comparison with measurements on such contacts. Against 47 published barriers of cleanly laid contacts on III–V crystals, nearly all pure metals and two on an antimony-covered face, it was 0.30 eV off (root mean square), and 0.19 eV too low on average. The difference between two contacts on one crystal was 0.22 eV off, which is worse than the 0.17 eV of predicting none, though the difference between two semiconductors under one metal did beat that. These compounds, the ordered alloys and interface energies are unchecked. So these values are this method's, and aren't known to be a real contact's.", "properties": {}}, "notes": ["arsenic's chemical potential is against its layers as r²SCAN relaxed them, which lie much further apart than in grey arsenic", "every interface is clean and at 0 K; the search lets the outer 3 to 4 Å of each crystal mix, which for a reactive metal can take up most or all of the contact, as that may be only 11 Å thick", "the search is short and can miss the lowest arrangement, and the barriers have no image lowering or band bending", "the k-mesh is shifted to leave out the zone's centre, so states at a band's very edge aren't sampled; a negative barrier means that the Fermi level lies in the band, and its size is rough", "VASP supplied the band edges' small steps from the k-mesh to the true extrema, and the spin–orbit shift", "the two mixed elements' chemical potentials differ as the energies of formation of AlAs and GaAs do, or as nearly as the contact allows", "AlGaAs₂ is an ordered crystal, which stands for the alloy with equal parts", "a parent compound's calculated gap is 0.2 to 0.4 eV too narrow, so this crystal's is probably narrower than the real alloy's"], "caution": "Some of these results are doubtful; see the notes after them.", "electron_barrier_eV": 0.9, "hole_barrier_eV": 0.84, "hse06_band_gap_eV": 1.74, "interface_energy_J_per_m2": 0.68, "interface_energy_with_no_reservoir_J_per_m2": 1.14, "values_are": "means over the cells", "cells_without_a_result": 0, "barrier_standard_error_eV": 0.12, "barrier_standard_error_is": "from the difference between a cell's two interfaces", "chemical_potentials_against_the_elements_eV": {"Al": -0.79, "Ga": -0.45, "As": -0.45, "Ta": -1.3, "Rh": -0.43}, "cells": [{"contact_face": "(100)", "contact_strains_percent": [3.9, 3.9], "area_angstrom2": 64.5, "formula": "Al16As36Ga16Rh44Ta12", "electron_barrier_eV": 0.75, "hole_barrier_eV": 0.99, "interface_energy_J_per_m2": 0.32, "k_mesh": [4, 4, 1], "largest_force_eV_per_angstrom": 0.053, "relaxation_settled": true, "thickest_mixed_layer_angstrom": 0.0, "contact_atoms": 56, "contact_atoms_over_3.6_angstrom_from_the_semiconductors": 32, "structure_from_the_learned_potential": {"lattice_angstrom": [[8.029, 0.0, 0.0], [0.0, 8.029, 0.0], [4.019, -0.02, 36.699]], "species": ["Rh", "Rh", "Rh", "Rh", "Ta", "Ta", "Ta", "Ta", "Rh", "Rh", "Rh", "Rh", "Rh", "Rh", "Rh", "Rh", "As", "As", "As", "As", "Al", "Al", "Al", "Al", "As", "As", "As", "As", "Ga", "Ga", "Ga", "Ga", "As", "As", "As", "As", "Al", "Al", "Al", "Al", "As", "As", "As", "As", "Ga", "Ga", "Ga", "Ga", "As", "As", "As", "As", "Al", "Al", "Al", "Al", "As", "As", "As", "As", "Ga", "Ga", "Ga", "Ga", "As", "As", "As", "As", "Al", "Al", "Al", "Al", "As", "As", "As", "As", "Ga", "Ga", "Ga", "Ga", "As", "As", "As", "As", "Rh", "Rh", "Rh", "Rh", "Rh", "Rh", "Rh", "Rh", "Ta", "Ta", "Ta", "Ta", "Rh", "Rh", "Rh", "Rh", "Rh", "Rh", "Rh", "Rh", "Rh", "Rh", "Rh", "Rh", "Rh", "Rh", "Rh", "Rh", "Ta", "Ta", "Ta", "Ta", "Rh", "Rh", "Rh", "Rh", "Rh", "Rh", "Rh", "Rh"], "cartesian_positions_angstrom": [[6.019, 0.006, -14.618], [2.005, 4.019, -14.618], [6.02, 4.019, -14.618], [2.005, 0.005, -14.618], [4.005, 6.028, -14.55], [8.02, 6.027, -14.55], [8.02, 2.014, -14.55], [4.005, 2.012, -14.55], [8.025, 8.034, -12.746], [4.01, 4.02, -12.746], [8.025, 4.02, -12.746], [4.01, 8.034, -12.746], [6.017, 6.028, -12.72], [2.002, 6.028, -12.719], [2.002, 2.013, -12.718], [6.017, 2.013, -12.718], [2.002, 4.022, -11.33], [2.002, 8.036, -11.33], [6.017, 8.035, -11.33], [6.016, 4.022, -11.33], [2.011, 2.014, -9.9], [6.026, 2.014, -9.9], [2.012, 6.029, -9.9], [6.026, 6.029, -9.9], [0.004, 2.014, -8.522], [0.004, 6.028, -8.523], [4.019, 2.014, -8.523], [4.019, 6.028, -8.522], [0.002, 4.021, -7.086], [0.002, 8.036, -7.086], [4.016, 4.021, -7.086], [4.016, 8.036, -7.086], [6.024, 0.0, -5.676], [6.024, 4.015, -5.676], [2.009, 0.0, -5.676], [2.009, 4.015, -5.676], [6.022, 6.022, -4.256], [6.022, 2.007, -4.256], [2.007, 6.022, -4.256], [2.007, 2.007, -4.256], [0.0, 6.022, -2.844], [0.0, 2.007, -2.844], [4.015, 6.022, -2.844], [4.015, 2.007, -2.844], [0.0, 0.0, -1.422], [0.0, 4.015, -1.422], [4.015, 0.0, -1.422], [4.015, 4.015, -1.422], [6.022, 0.0, 0.0], [6.022, 4.015, 0.0], [2.007, 0.0, 0.0], [2.007, 4.015, 0.0], [6.022, 6.022, 1.411], [6.022, 2.007, 1.411], [2.007, 6.022, 1.411], [2.007, 2.007, 1.411], [0.0, 6.022, 2.822], [0.0, 2.007, 2.822], [4.015, 6.022, 2.822], [4.015, 2.007, 2.822], [0.0, 0.0, 4.245], [0.0, 4.015, 4.245], [4.015, 0.0, 4.245], [4.015, 4.015, 4.245], [6.022, -0.004, 5.683], [6.022, 4.01, 5.683], [2.007, -0.004, 5.683], [2.008, 4.01, 5.683], [6.02, 6.018, 7.083], [2.005, 2.003, 7.083], [2.005, 6.017, 7.083], [6.02, 2.003, 7.082], [4.012, 6.013, 8.513], [4.012, 1.996, 8.513], [8.027, 1.998, 8.514], [8.027, 6.011, 8.513], [4.018, 4.005, 9.893], [0.003, 8.02, 9.894], [4.018, 8.02, 9.897], [0.003, 4.005, 9.898], [6.023, 8.01, 11.378], [2.005, 8.01, 11.378], [6.019, 3.995, 11.378], [2.009, 3.995, 11.378], [8.028, 3.997, 12.776], [4.014, 8.011, 12.778], [8.028, 8.011, 12.782], [4.013, 3.997, 12.783], [2.007, 1.988, 12.792], [6.022, 1.988, 12.792], [6.022, 6.003, 12.792], [2.007, 6.003, 12.792], [8.025, 6.001, 14.595], [8.025, 1.991, 14.596], [4.011, 1.986, 14.596], [4.011, 6.006, 14.596], [6.022, 3.998, 14.673], [2.003, 3.998, 14.673], [6.018, 8.013, 14.673], [2.007, 8.013, 14.673], [4.013, 3.997, 16.516], [4.013, 8.011, 16.518], [8.028, 3.997, 16.518], [8.028, 8.011, 16.516], [6.019, 1.99, 16.525], [6.019, 6.005, 16.525], [2.004, 1.99, 16.525], [2.004, 6.005, 16.525], [6.02, 3.999, 18.375], [6.021, 8.013, 18.375], [2.006, 3.999, 18.375], [2.006, 8.013, 18.375], [4.011, 1.992, 18.375], [4.01, 6.006, 18.375], [8.025, 1.991, 18.375], [8.025, 6.007, 18.375], [4.015, 3.997, 20.228], [4.015, 8.012, 20.228], [8.03, 3.997, 20.228], [8.03, 8.012, 20.228], [6.02, 1.991, 20.233], [6.02, 6.006, 20.233], [2.005, 1.991, 20.233], [2.005, 6.006, 20.234]]}, "structure_relaxed_in_r2scan": {"lattice_angstrom": [[8.029, 0.0, 0.0], [0.0, 8.029, 0.0], [4.019, -0.022, 36.666]], "species": ["Rh", "Rh", "Rh", "Rh", "Ta", "Ta", "Ta", "Ta", "Rh", "Rh", "Rh", "Rh", "Rh", "Rh", "Rh", "Rh", "As", "As", "As", "As", "Al", "Al", "Al", "Al", "As", "As", "As", "As", "Ga", "Ga", "Ga", "Ga", "As", "As", "As", "As", "Al", "Al", "Al", "Al", "As", "As", "As", "As", "Ga", "Ga", "Ga", "Ga", "As", "As", "As", "As", "Al", "Al", "Al", "Al", "As", "As", "As", "As", "Ga", "Ga", "Ga", "Ga", "As", "As", "As", "As", "Al", "Al", "Al", "Al", "As", "As", "As", "As", "Ga", "Ga", "Ga", "Ga", "As", "As", "As", "As", "Rh", "Rh", "Rh", "Rh", "Rh", "Rh", "Rh", "Rh", "Ta", "Ta", "Ta", "Ta", "Rh", "Rh", "Rh", "Rh", "Rh", "Rh", "Rh", "Rh", "Rh", "Rh", "Rh", "Rh", "Rh", "Rh", "Rh", "Rh", "Ta", "Ta", "Ta", "Ta", "Rh", "Rh", "Rh", "Rh", "Rh", "Rh", "Rh", "Rh"], "cartesian_positions_angstrom": [[6.018, 0.006, -14.607], [2.003, 4.02, -14.607], [6.018, 4.02, -14.607], [2.003, 0.006, -14.607], [4.01, 6.028, -14.551], [8.025, 6.028, -14.551], [8.025, 2.013, -14.551], [4.01, 2.014, -14.551], [8.025, 8.035, -12.783], [4.011, 4.021, -12.783], [8.025, 4.021, -12.784], [4.011, 8.035, -12.784], [6.018, 6.028, -12.741], [2.004, 6.028, -12.741], [2.004, 2.013, -12.741], [6.018, 2.013, -12.741], [2.003, 4.02, -11.325], [2.003, 8.035, -11.325], [6.018, 8.035, -11.325], [6.018, 4.021, -11.325], [2.008, 2.013, -9.915], [6.022, 2.013, -9.915], [2.008, 6.028, -9.915], [6.022, 6.028, -9.915], [-0.0, 2.011, -8.514], [0.0, 6.026, -8.514], [4.015, 2.011, -8.514], [4.015, 6.026, -8.514], [0.0, 4.018, -7.096], [0.0, 8.033, -7.096], [4.014, 4.018, -7.096], [4.014, 8.033, -7.096], [6.022, 0.0, -5.673], [6.022, 4.015, -5.673], [2.007, 0.0, -5.672], [2.007, 4.015, -5.672], [6.022, 6.022, -4.256], [6.022, 2.007, -4.256], [2.007, 6.022, -4.256], [2.007, 2.007, -4.256], [0.0, 6.022, -2.844], [0.0, 2.007, -2.844], [4.015, 6.022, -2.844], [4.015, 2.007, -2.844], [0.0, 0.0, -1.422], [0.0, 4.015, -1.422], [4.015, 0.0, -1.422], [4.015, 4.015, -1.422], [6.022, 0.0, 0.0], [6.022, 4.015, 0.0], [2.007, 0.0, 0.0], [2.007, 4.015, 0.0], [6.022, 6.022, 1.411], [6.022, 2.007, 1.411], [2.007, 6.022, 1.411], [2.007, 2.007, 1.411], [0.0, 6.022, 2.822], [0.0, 2.007, 2.822], [4.015, 6.022, 2.822], [4.015, 2.007, 2.822], [0.0, 0.0, 4.245], [0.0, 4.015, 4.245], [4.015, 0.0, 4.245], [4.015, 4.015, 4.245], [6.022, -0.004, 5.669], [6.022, 4.011, 5.669], [2.007, -0.004, 5.669], [2.007, 4.011, 5.669], [6.021, 6.017, 7.092], [2.006, 2.003, 7.092], [2.006, 6.017, 7.092], [6.021, 2.003, 7.092], [4.014, 6.016, 8.506], [4.014, 1.999, 8.506], [8.028, 2.001, 8.507], [8.028, 6.014, 8.507], [4.016, 4.007, 9.912], [0.001, 8.022, 9.912], [4.016, 8.022, 9.915], [0.001, 4.007, 9.916], [6.023, 8.014, 11.362], [2.006, 8.014, 11.362], [6.02, 3.999, 11.362], [2.009, 3.999, 11.362], [8.029, 4.0, 12.824], [4.015, 8.014, 12.825], [8.03, 8.014, 12.827], [4.015, 4.0, 12.827], [2.007, 1.992, 12.832], [6.022, 1.992, 12.832], [6.022, 6.007, 12.832], [2.007, 6.007, 12.832], [8.029, 6.006, 14.6], [8.029, 1.992, 14.6], [4.015, 1.992, 14.601], [4.015, 6.007, 14.6], [6.023, 3.999, 14.668], [2.006, 3.999, 14.668], [6.021, 8.014, 14.668], [2.008, 8.014, 14.668], [4.014, 3.999, 16.52], [4.014, 8.014, 16.521], [8.029, 3.999, 16.521], [8.029, 8.014, 16.52], [6.022, 1.992, 16.518], [6.022, 6.006, 16.518], [2.007, 1.992, 16.518], [2.007, 6.006, 16.518], [6.022, 3.999, 18.364], [6.022, 8.013, 18.364], [2.007, 3.999, 18.364], [2.007, 8.013, 18.364], [4.014, 1.992, 18.363], [4.014, 6.006, 18.363], [8.029, 1.991, 18.363], [8.029, 6.007, 18.363], [4.015, 3.999, 20.212], [4.015, 8.014, 20.212], [8.029, 3.999, 20.212], [8.029, 8.014, 20.212], [6.022, 1.991, 20.209], [6.022, 6.006, 20.209], [2.007, 1.991, 20.209], [2.007, 6.006, 20.209]]}}, {"contact_face": "(100)", "contact_strains_percent": [3.9, 3.9], "area_angstrom2": 80.6, "formula": "Al21As43Ga22Rh55Ta15", "electron_barrier_eV": 1.06, "hole_barrier_eV": 0.68, "interface_energy_J_per_m2": 0.67, "rough_electron_barriers_at_the_semiconductors_upper_and_lower_faces_from_the_field_in_its_middle_eV": [0.78, 1.33], "k_mesh": [4, 4, 1], "largest_force_eV_per_angstrom": 0.066, "relaxation_settled": true, "thickest_mixed_layer_angstrom": 0.0, "contact_atoms": 70, "contact_atoms_over_3.6_angstrom_from_the_semiconductors": 33, "structure_from_the_learned_potential": {"lattice_angstrom": [[4.015, 8.029, 0.0], [-8.029, 4.015, 0.0], [-4.61, 0.353, 36.27]], "species": ["Rh", "Rh", "Ta", "Rh", "Rh", "Ta", "Rh", "Ta", "Ta", "Ta", "Rh", "Rh", "Rh", "Rh", "Rh", "Rh", "Rh", "Rh", "Rh", "Rh", "As", "As", "As", "As", "Ga", "Al", "Al", "Al", "Al", "Al", "As", "As", "As", "As", "As", "Ga", "Ga", "Ga", "Ga", "Ga", "As", "As", "As", "As", "As", "Al", "Al", "Al", "Al", "Al", "As", "As", "As", "As", "As", "Ga", "Ga", "Ga", "Ga", "Ga", "As", "As", "As", "As", "As", "Al", "Al", "Al", "Al", "Al", "As", "As", "As", "As", "As", "Ga", "Ga", "Ga", "Ga", "Ga", "As", "As", "As", "As", "As", "Al", "Al", "Al", "Al", "Al", "Ga", "As", "As", "As", "As", "As", "Ga", "Ga", "Ga", "Al", "Ga", "Ga", "As", "As", "As", "As", "Rh", "Rh", "Rh", "Rh", "Rh", "Rh", "Rh", "Rh", "Rh", "Rh", "Ta", "Ta", "Rh", "Ta", "Rh", "Ta", "Rh", "Ta", "Rh", "Rh", "Rh", "Rh", "Rh", "Rh", "Rh", "Rh", "Rh", "Rh", "Rh", "Rh", "Rh", "Rh", "Rh", "Rh", "Rh", "Ta", "Ta", "Ta", "Ta", "Ta", "Rh", "Rh", "Rh", "Rh", "Rh", "Rh", "Rh", "Rh", "Rh", "Rh"], "cartesian_positions_angstrom": [[-7.734, 4.038, -14.344], [-1.289, 8.798, -14.337], [-4.886, 3.657, -14.346], [-2.079, 3.234, -14.332], [-4.507, 6.507, -14.335], [1.482, 8.456, -14.323], [1.129, 5.616, -14.285], [-4.114, 9.22, -14.293], [-1.697, 6.046, -14.29], [0.747, 2.882, -14.287], [-2.473, 10.445, -12.519], [-6.114, 5.253, -12.511], [-3.32, 4.881, -12.503], [-3.702, 1.993, -12.447], [-0.907, 1.626, -12.417], [2.754, 6.869, -12.389], [-2.886, 7.614, -12.362], [-0.099, 7.248, -12.352], [-0.497, 4.47, -12.325], [-5.703, 8.064, -12.248], [-2.219, 3.357, -11.048], [-7.485, 3.998, -10.989], [-1.352, 8.955, -10.928], [1.57, 8.382, -10.918], [-4.567, 6.318, -10.844], [0.702, 2.755, -10.836], [-4.051, 9.298, -10.829], [1.144, 5.652, -10.775], [-1.743, 6.108, -10.559], [-2.19, 1.981, -9.01], [-0.011, 6.034, -8.618], [-3.692, 6.032, -8.607], [-4.384, 9.937, -8.527], [0.152, 2.1, -8.456], [-0.446, 10.05, -8.378], [-3.947, 11.958, -7.187], [-3.992, 8.005, -7.148], [-4.01, 4.06, -7.113], [-0.021, 8.036, -7.072], [0.026, 4.108, -7.061], [-6.017, 4.028, -5.674], [2.04, 4.008, -5.656], [2.046, 8.03, -5.705], [-2.001, 4.031, -5.66], [-2.025, 8.008, -5.644], [-2.007, 10.037, -4.256], [-6.022, 6.022, -4.256], [2.007, 6.022, -4.256], [-2.007, 2.007, -4.256], [-2.007, 6.022, -4.256], [0.0, 10.037, -2.844], [-4.015, 6.022, -2.844], [-4.015, 10.037, -2.844], [0.0, 2.007, -2.844], [0.0, 6.022, -2.844], [-4.015, 4.015, -1.422], [-4.015, 8.029, -1.422], [0.0, 0.0, -1.422], [0.0, 4.015, -1.422], [0.0, 8.029, -1.422], [-6.022, 4.015, 0.0], [2.007, 4.015, 0.0], [2.007, 8.029, 0.0], [-2.007, 4.015, 0.0], [-2.007, 8.029, 0.0], [-2.007, 10.037, 1.411], [-6.022, 6.022, 1.411], [2.007, 6.022, 1.411], [-2.007, 2.007, 1.411], [-2.007, 6.022, 1.411], [0.0, 10.037, 2.822], [-4.015, 6.022, 2.822], [-4.015, 10.037, 2.822], [0.0, 2.007, 2.822], [0.0, 6.022, 2.822], [-4.015, 4.015, 4.245], [-4.015, 8.029, 4.245], [0.0, 0.0, 4.245], [0.0, 4.015, 4.245], [0.0, 8.029, 4.245], [-6.059, 4.07, 5.682], [2.008, 3.983, 5.668], [2.003, 8.003, 5.767], [-2.001, 4.001, 5.614], [-1.971, 8.039, 5.686], [-2.045, 5.983, 7.046], [-1.933, 10.088, 7.082], [-6.04, 6.068, 7.167], [1.999, 5.899, 7.158], [-2.072, 2.076, 7.142], [0.084, 8.349, 8.609], [-4.024, 3.028, 8.456], [-3.886, 9.598, 8.475], [-4.006, 5.696, 8.502], [-0.09, 5.874, 8.52], [-0.086, 2.199, 8.582], [-3.961, 11.9, 9.119], [-3.256, 8.828, 10.895], [-3.826, 3.201, 10.93], [-0.636, 5.556, 10.965], [-3.646, 6.016, 10.962], [-0.819, 2.781, 11.016], [-0.359, 8.424, 11.102], [2.55, 8.014, 11.12], [2.058, 4.966, 11.127], [-6.622, 3.764, 11.216], [-2.261, 4.382, 12.417], [-1.911, 7.183, 12.454], [-2.697, 1.572, 12.503], [0.934, 6.79, 12.51], [-1.523, 10.017, 12.513], [-4.31, 10.426, 12.575], [-4.687, 7.599, 12.653], [-5.066, 4.816, 12.658], [0.115, 1.177, 12.696], [0.53, 3.983, 12.697], [-0.731, 5.597, 14.451], [-3.879, 3.204, 14.464], [-0.298, 8.401, 14.45], [-3.085, 8.776, 14.486], [-3.422, 5.97, 14.484], [2.526, 8.023, 14.514], [-1.159, 2.807, 14.5], [-6.268, 6.404, 14.514], [2.147, 5.219, 14.508], [-6.692, 3.55, 14.513], [-2.288, 4.392, 16.372], [-4.683, 7.601, 16.344], [0.905, 6.794, 16.342], [-1.47, 10.008, 16.349], [0.106, 1.178, 16.34], [0.508, 3.996, 16.338], [-1.879, 7.216, 16.352], [-4.289, 10.411, 16.356], [-2.708, 1.564, 16.353], [-5.08, 4.78, 16.344], [-1.087, 2.776, 18.214], [-3.491, 6.002, 18.216], [2.133, 5.189, 18.213], [-0.279, 8.398, 18.231], [-6.701, 3.592, 18.218], [-0.672, 5.602, 18.223], [-3.08, 8.806, 18.23], [2.519, 8.008, 18.222], [-3.908, 3.186, 18.226], [-6.304, 6.4, 18.208], [-2.304, 4.394, 20.072], [-4.684, 7.587, 20.081], [0.921, 6.783, 20.099], [-1.485, 10.018, 20.093], [0.126, 1.193, 20.087], [0.526, 3.986, 20.072], [-1.883, 7.183, 20.096], [-4.291, 10.406, 20.087], [-2.696, 1.59, 20.095], [-5.099, 4.805, 20.089]]}, "structure_relaxed_in_r2scan": {"lattice_angstrom": [[4.015, 8.029, 0.0], [-8.029, 4.015, 0.0], [-4.607, 0.335, 36.244]], "species": ["Rh", "Rh", "Ta", "Rh", "Rh", "Ta", "Rh", "Ta", "Ta", "Ta", "Rh", "Rh", "Rh", "Rh", "Rh", "Rh", "Rh", "Rh", "Rh", "Rh", "As", "As", "As", "As", "Ga", "Al", "Al", "Al", "Al", "Al", "As", "As", "As", "As", "As", "Ga", "Ga", "Ga", "Ga", "Ga", "As", "As", "As", "As", "As", "Al", "Al", "Al", "Al", "Al", "As", "As", "As", "As", "As", "Ga", "Ga", "Ga", "Ga", "Ga", "As", "As", "As", "As", "As", "Al", "Al", "Al", "Al", "Al", "As", "As", "As", "As", "As", "Ga", "Ga", "Ga", "Ga", "Ga", "As", "As", "As", "As", "As", "Al", "Al", "Al", "Al", "Al", "Ga", "As", "As", "As", "As", "As", "Ga", "Ga", "Ga", "Al", "Ga", "Ga", "As", "As", "As", "As", "Rh", "Rh", "Rh", "Rh", "Rh", "Rh", "Rh", "Rh", "Rh", "Rh", "Ta", "Ta", "Rh", "Ta", "Rh", "Ta", "Rh", "Ta", "Rh", "Rh", "Rh", "Rh", "Rh", "Rh", "Rh", "Rh", "Rh", "Rh", "Rh", "Rh", "Rh", "Rh", "Rh", "Rh", "Rh", "Ta", "Ta", "Ta", "Ta", "Ta", "Rh", "Rh", "Rh", "Rh", "Rh", "Rh", "Rh", "Rh", "Rh", "Rh"], "cartesian_positions_angstrom": [[-7.756, 4.047, -14.338], [-1.302, 8.805, -14.326], [-4.901, 3.66, -14.338], [-2.088, 3.236, -14.325], [-4.514, 6.503, -14.315], [1.476, 8.458, -14.338], [1.098, 5.639, -14.253], [-4.104, 9.233, -14.295], [-1.709, 6.05, -14.287], [0.733, 2.879, -14.287], [-2.485, 10.45, -12.523], [-6.136, 5.254, -12.515], [-3.321, 4.883, -12.507], [-3.704, 2.002, -12.476], [-0.918, 1.63, -12.441], [2.763, 6.866, -12.4], [-2.892, 7.625, -12.371], [-0.119, 7.272, -12.325], [-0.519, 4.471, -12.338], [-5.72, 8.062, -12.281], [-2.248, 3.368, -11.037], [-7.488, 3.996, -10.959], [-1.361, 8.992, -10.909], [1.583, 8.372, -10.927], [-4.586, 6.299, -10.864], [0.682, 2.763, -10.844], [-4.074, 9.276, -10.83], [1.116, 5.648, -10.79], [-1.781, 6.123, -10.495], [-2.193, 1.976, -9.011], [-0.028, 6.029, -8.623], [-3.757, 6.03, -8.61], [-4.262, 9.95, -8.523], [0.145, 2.086, -8.455], [-0.445, 10.045, -8.355], [-3.951, 11.974, -7.164], [-3.984, 8.004, -7.139], [-4.013, 4.066, -7.1], [-0.021, 8.015, -7.076], [0.023, 4.102, -7.068], [-6.016, 4.029, -5.659], [2.038, 4.013, -5.662], [2.042, 8.026, -5.703], [-1.998, 4.033, -5.662], [-2.019, 8.002, -5.642], [-2.007, 10.037, -4.256], [-6.022, 6.022, -4.256], [2.007, 6.022, -4.256], [-2.007, 2.007, -4.256], [-2.007, 6.022, -4.256], [0.0, 10.037, -2.844], [-4.015, 6.022, -2.844], [-4.015, 10.037, -2.844], [0.0, 2.007, -2.844], [0.0, 6.022, -2.844], [-4.015, 4.015, -1.422], [-4.015, 8.029, -1.422], [0.0, 0.0, -1.422], [0.0, 4.015, -1.422], [0.0, 8.029, -1.422], [-6.022, 4.015, 0.0], [2.007, 4.015, 0.0], [2.007, 8.029, 0.0], [-2.007, 4.015, 0.0], [-2.007, 8.029, 0.0], [-2.007, 10.037, 1.411], [-6.022, 6.022, 1.411], [2.007, 6.022, 1.411], [-2.007, 2.007, 1.411], [-2.007, 6.022, 1.411], [0.0, 10.037, 2.822], [-4.015, 6.022, 2.822], [-4.015, 10.037, 2.822], [0.0, 2.007, 2.822], [0.0, 6.022, 2.822], [-4.015, 4.015, 4.245], [-4.015, 8.029, 4.245], [0.0, 0.0, 4.245], [0.0, 4.015, 4.245], [0.0, 8.029, 4.245], [-6.05, 4.108, 5.689], [2.004, 3.983, 5.664], [2.006, 8.004, 5.748], [-1.999, 4.065, 5.607], [-1.98, 8.034, 5.662], [-2.086, 6.02, 7.089], [-1.978, 10.088, 7.008], [-5.992, 6.097, 7.226], [2.032, 5.906, 7.141], [-1.976, 2.102, 7.034], [0.078, 8.207, 8.855], [-3.977, 2.552, 8.42], [-3.885, 9.622, 8.473], [-3.993, 5.794, 8.558], [-0.073, 5.849, 8.519], [-0.078, 2.223, 8.581], [-3.961, 11.928, 9.105], [-3.259, 8.843, 10.947], [-3.805, 3.194, 10.905], [-0.67, 5.531, 11.008], [-3.678, 6.038, 10.968], [-0.826, 2.755, 11.048], [-0.367, 8.357, 11.227], [2.526, 7.983, 11.103], [2.041, 4.935, 11.096], [-6.621, 3.798, 11.189], [-2.288, 4.377, 12.446], [-1.941, 7.163, 12.523], [-2.695, 1.55, 12.517], [0.93, 6.752, 12.55], [-1.528, 10.031, 12.506], [-4.325, 10.437, 12.598], [-4.706, 7.602, 12.663], [-5.071, 4.806, 12.655], [0.115, 1.156, 12.705], [0.525, 3.975, 12.697], [-0.725, 5.56, 14.484], [-3.896, 3.197, 14.491], [-0.303, 8.416, 14.454], [-3.104, 8.775, 14.514], [-3.446, 5.962, 14.48], [2.521, 8.011, 14.548], [-1.166, 2.798, 14.488], [-6.28, 6.388, 14.51], [2.143, 5.219, 14.51], [-6.701, 3.53, 14.503], [-2.302, 4.38, 16.365], [-4.687, 7.594, 16.347], [0.892, 6.788, 16.343], [-1.476, 10.001, 16.357], [0.101, 1.172, 16.336], [0.502, 3.987, 16.334], [-1.887, 7.202, 16.35], [-4.301, 10.406, 16.362], [-2.712, 1.565, 16.356], [-5.096, 4.769, 16.345], [-1.094, 2.773, 18.209], [-3.502, 5.99, 18.204], [2.116, 5.178, 18.204], [-0.283, 8.389, 18.225], [-6.71, 3.593, 18.214], [-0.679, 5.588, 18.217], [-3.086, 8.794, 18.223], [2.512, 7.998, 18.218], [-3.914, 3.179, 18.226], [-6.313, 6.386, 18.207], [-2.312, 4.392, 20.072], [-4.693, 7.581, 20.062], [0.909, 6.773, 20.081], [-1.49, 10.005, 20.073], [0.121, 1.186, 20.075], [0.511, 3.975, 20.059], [-1.903, 7.172, 20.074], [-4.299, 10.389, 20.069], [-2.698, 1.587, 20.08], [-5.107, 4.8, 20.074]]}}, {"contact_face": "(110)", "contact_strains_percent": [3.9, -2.0], "area_angstrom2": 64.5, "formula": "Al14As31Ga16Rh50Ta15", "electron_barrier_eV": 0.9, "hole_barrier_eV": 0.84, "interface_energy_J_per_m2": 1.04, "rough_electron_barriers_at_the_semiconductors_upper_and_lower_faces_from_the_field_in_its_middle_eV": [1.13, 0.66], "depth_of_the_deepest_atom_whose_bonding_differs_from_the_bulks_angstrom": 4.0, "k_mesh": [6, 2, 1], "largest_force_eV_per_angstrom": 0.053, "relaxation_settled": true, "thickest_mixed_layer_angstrom": 2.5, "contact_atoms": 65, "contact_atoms_over_3.6_angstrom_from_the_semiconductors": 35, "structure_from_the_learned_potential": {"lattice_angstrom": [[4.015, 4.015, 0.0], [-8.029, 8.029, 0.0], [3.051, 0.497, 35.966]], "species": ["Rh", "Rh", "Rh", "Rh", "Rh", "Rh", "Ta", "Ta", "Rh", "Ta", "Rh", "Al", "Al", "Rh", "Rh", "Rh", "Rh", "Rh", "As", "As", "Rh", "As", "As", "Ga", "Ga", "Ga", "Ga", "As", "As", "As", "As", "Al", "Al", "Al", "Al", "As", "As", "As", "As", "Ga", "Ga", "Ga", "Ga", "As", "As", "As", "As", "Al", "Al", "Al", "Al", "As", "As", "As", "As", "Ga", "Ga", "Ga", "Ga", "As", "As", "As", "As", "Al", "Al", "Al", "Al", "As", "As", "As", "As", "Ga", "Ga", "As", "As", "Ga", "Ga", "As", "Rh", "Rh", "Rh", "Rh", "Rh", "Rh", "Rh", "Rh", "Rh", "Ta", "Ta", "Ta", "Rh", "Rh", "Rh", "Rh", "Rh", "Rh", "Rh", "Rh", "Rh", "Ta", "Ta", "Ta", "Rh", "Rh", "Rh", "Rh", "Rh", "Rh", "Rh", "Rh", "Rh", "Ta", "Ta", "Ta", "Rh", "Rh", "Rh", "Rh", "Rh", "Rh", "Rh", "Rh", "Rh", "Ta", "Ta", "Ta"], "cartesian_positions_angstrom": [[1.898, 2.362, -12.774], [-2.743, 2.908, -12.771], [-0.713, 4.925, -12.767], [-0.151, 0.291, -12.748], [-3.44, 7.675, -12.64], [-5.435, 5.701, -12.651], [-0.424, 2.588, -11.55], [-3.041, 5.228, -11.443], [-1.024, 7.262, -11.332], [-5.862, 8.118, -11.273], [-3.852, 10.075, -11.268], [1.538, 4.615, -11.335], [-1.65, 9.355, -10.132], [-0.791, 4.86, -10.044], [-2.564, 2.723, -10.028], [1.735, 2.406, -10.008], [-0.33, 0.456, -9.926], [-3.559, 7.591, -9.902], [-2.962, 5.502, -8.823], [-4.168, 9.952, -8.805], [-6.105, 7.354, -8.822], [-0.386, 2.588, -8.729], [0.12, 6.046, -8.169], [-4.013, 7.882, -7.332], [-0.049, 0.198, -7.34], [-4.074, 4.13, -7.014], [0.034, 4.071, -6.79], [-2.112, 8.054, -5.704], [-6.041, 8.021, -5.799], [2.143, 3.996, -5.655], [-2.059, 4.012, -5.58], [-2.007, 6.022, -4.256], [-2.007, 10.037, -4.256], [2.007, 2.007, -4.256], [2.007, 6.022, -4.256], [0.0, 6.022, -2.844], [-4.015, 6.022, -2.844], [-4.015, 10.037, -2.844], [0.0, 2.007, -2.844], [0.0, 8.029, -1.422], [-4.015, 8.029, -1.422], [0.0, 0.0, -1.422], [0.0, 4.015, -1.422], [-2.007, 8.029, 0.0], [-6.022, 8.029, 0.0], [2.007, 4.015, 0.0], [-2.007, 4.015, 0.0], [-2.007, 6.022, 1.411], [-2.007, 10.037, 1.411], [2.007, 2.007, 1.411], [2.007, 6.022, 1.411], [0.0, 6.022, 2.822], [-4.015, 6.022, 2.822], [-4.015, 10.037, 2.822], [0.0, 2.007, 2.822], [0.0, 8.029, 4.245], [-4.015, 8.029, 4.245], [0.0, 0.0, 4.245], [0.0, 4.015, 4.245], [-2.019, 8.035, 5.7], [-5.974, 8.058, 5.598], [1.954, 3.986, 5.653], [-1.998, 3.966, 5.76], [-6.053, 6.103, 7.039], [-5.966, 10.013, 7.072], [-2.068, 6.028, 7.144], [-1.949, 1.884, 7.18], [-3.998, 10.671, 8.403], [0.119, 1.145, 8.455], [-0.02, 5.958, 8.524], [-4.113, 6.263, 8.531], [-4.105, 4.125, 9.628], [-0.046, 5.604, 10.958], [-2.712, 8.54, 10.971], [2.575, 3.097, 11.029], [0.586, 1.089, 10.995], [-4.722, 6.645, 11.07], [-1.99, 3.731, 11.207], [-0.392, 8.186, 12.143], [2.252, 5.433, 12.241], [-3.068, 10.801, 12.241], [-5.097, 8.884, 12.247], [-2.336, 6.204, 12.258], [0.325, 3.41, 12.274], [-2.073, 3.808, 13.643], [-4.721, 6.48, 13.669], [0.599, 1.097, 13.685], [-2.735, 8.475, 13.701], [-0.061, 5.822, 13.704], [2.647, 3.135, 13.755], [-0.386, 8.148, 15.0], [0.264, 3.47, 15.014], [-5.071, 8.806, 15.012], [2.282, 5.491, 15.016], [-2.401, 6.122, 15.025], [-3.044, 10.817, 15.018], [-2.724, 8.477, 16.39], [2.62, 3.129, 16.398], [-0.057, 5.813, 16.378], [-4.731, 6.475, 16.378], [0.614, 1.12, 16.351], [-2.066, 3.804, 16.423], [-2.393, 6.144, 17.764], [-5.064, 8.809, 17.746], [0.276, 3.471, 17.744], [-0.394, 8.145, 17.767], [-3.056, 10.817, 17.746], [2.286, 5.476, 17.746], [-4.726, 6.465, 19.136], [0.617, 1.125, 19.106], [-2.07, 3.808, 19.134], [-2.72, 8.481, 19.139], [2.623, 3.132, 19.103], [-0.056, 5.817, 19.122], [-0.383, 8.151, 20.53], [-3.044, 10.815, 20.472], [2.278, 5.492, 20.474], [-2.389, 6.144, 20.519], [-5.055, 8.796, 20.477], [0.265, 3.483, 20.47], [-2.735, 8.489, 21.898], [2.628, 3.118, 21.786], [-0.054, 5.814, 21.88], [-4.724, 6.457, 21.886], [0.628, 1.132, 21.721], [-2.079, 3.824, 21.949]]}, "structure_relaxed_in_r2scan": {"lattice_angstrom": [[4.015, 4.015, 0.0], [-8.029, 8.029, 0.0], [3.072, 0.504, 35.904]], "species": ["Rh", "Rh", "Rh", "Rh", "Rh", "Rh", "Ta", "Ta", "Rh", "Ta", "Rh", "Al", "Al", "Rh", "Rh", "Rh", "Rh", "Rh", "As", "As", "Rh", "As", "As", "Ga", "Ga", "Ga", "Ga", "As", "As", "As", "As", "Al", "Al", "Al", "Al", "As", "As", "As", "As", "Ga", "Ga", "Ga", "Ga", "As", "As", "As", "As", "Al", "Al", "Al", "Al", "As", "As", "As", "As", "Ga", "Ga", "Ga", "Ga", "As", "As", "As", "As", "Al", "Al", "Al", "Al", "As", "As", "As", "As", "Ga", "Ga", "As", "As", "Ga", "Ga", "As", "Rh", "Rh", "Rh", "Rh", "Rh", "Rh", "Rh", "Rh", "Rh", "Ta", "Ta", "Ta", "Rh", "Rh", "Rh", "Rh", "Rh", "Rh", "Rh", "Rh", "Rh", "Ta", "Ta", "Ta", "Rh", "Rh", "Rh", "Rh", "Rh", "Rh", "Rh", "Rh", "Rh", "Ta", "Ta", "Ta", "Rh", "Rh", "Rh", "Rh", "Rh", "Rh", "Rh", "Rh", "Rh", "Ta", "Ta", "Ta"], "cartesian_positions_angstrom": [[1.888, 2.354, -12.756], [-2.751, 2.89, -12.758], [-0.701, 4.924, -12.762], [-0.159, 0.277, -12.718], [-3.462, 7.674, -12.628], [-5.449, 5.697, -12.673], [-0.429, 2.606, -11.539], [-3.061, 5.207, -11.516], [-1.04, 7.232, -11.369], [-5.877, 8.115, -11.299], [-3.873, 10.049, -11.244], [1.55, 4.642, -11.331], [-1.694, 9.271, -10.199], [-0.791, 4.901, -10.03], [-2.605, 2.815, -9.983], [1.746, 2.47, -10.031], [-0.305, 0.464, -9.916], [-3.567, 7.508, -9.881], [-2.964, 5.407, -8.851], [-4.268, 9.926, -8.778], [-6.138, 7.221, -8.876], [-0.372, 2.602, -8.748], [0.117, 6.031, -8.133], [-4.042, 7.875, -7.344], [-0.01, 0.167, -7.356], [-4.07, 4.103, -6.995], [0.057, 4.043, -6.793], [-2.127, 8.061, -5.708], [-6.034, 8.03, -5.783], [2.17, 3.988, -5.658], [-2.047, 4.014, -5.578], [-2.007, 6.022, -4.256], [-2.007, 10.037, -4.256], [2.007, 2.007, -4.256], [2.007, 6.022, -4.256], [0.0, 6.022, -2.844], [-4.015, 6.022, -2.844], [-4.015, 10.037, -2.844], [0.0, 2.007, -2.844], [0.0, 8.029, -1.422], [-4.015, 8.029, -1.422], [0.0, 0.0, -1.422], [0.0, 4.015, -1.422], [-2.007, 8.029, 0.0], [-6.022, 8.029, 0.0], [2.007, 4.015, 0.0], [-2.007, 4.015, 0.0], [-2.007, 6.022, 1.411], [-2.007, 10.037, 1.411], [2.007, 2.007, 1.411], [2.007, 6.022, 1.411], [0.0, 6.022, 2.822], [-4.015, 6.022, 2.822], [-4.015, 10.037, 2.822], [0.0, 2.007, 2.822], [0.0, 8.029, 4.245], [-4.015, 8.029, 4.245], [0.0, 0.0, 4.245], [0.0, 4.015, 4.245], [-2.023, 8.039, 5.702], [-5.983, 8.054, 5.601], [1.957, 4.002, 5.655], [-2.004, 3.973, 5.754], [-6.08, 6.102, 7.059], [-5.995, 10.019, 7.074], [-2.082, 6.029, 7.153], [-1.966, 1.906, 7.192], [-4.046, 10.719, 8.418], [0.098, 1.162, 8.485], [-0.036, 5.934, 8.53], [-4.132, 6.266, 8.533], [-4.114, 4.113, 9.595], [-0.053, 5.618, 10.972], [-2.688, 8.522, 10.947], [2.612, 3.081, 11.038], [0.635, 1.074, 11.016], [-4.7, 6.628, 11.07], [-1.993, 3.754, 11.129], [-0.411, 8.189, 12.12], [2.276, 5.432, 12.157], [-3.043, 10.791, 12.205], [-5.07, 8.88, 12.203], [-2.332, 6.197, 12.216], [0.358, 3.406, 12.221], [-2.05, 3.802, 13.577], [-4.705, 6.486, 13.627], [0.617, 1.093, 13.628], [-2.727, 8.485, 13.704], [-0.043, 5.831, 13.698], [2.668, 3.124, 13.761], [-0.372, 8.136, 14.943], [0.282, 3.474, 14.949], [-5.06, 8.803, 14.99], [2.291, 5.477, 14.946], [-2.377, 6.119, 14.97], [-3.035, 10.819, 14.991], [-2.71, 8.47, 16.369], [2.635, 3.134, 16.374], [-0.043, 5.808, 16.354], [-4.718, 6.47, 16.341], [0.631, 1.126, 16.315], [-2.059, 3.801, 16.377], [-2.379, 6.139, 17.707], [-5.053, 8.807, 17.704], [0.279, 3.463, 17.686], [-0.376, 8.147, 17.717], [-3.042, 10.822, 17.696], [2.297, 5.486, 17.686], [-4.711, 6.466, 19.079], [0.625, 1.12, 19.045], [-2.057, 3.808, 19.078], [-2.711, 8.48, 19.089], [2.633, 3.133, 19.07], [-0.043, 5.808, 19.064], [-0.377, 8.15, 20.476], [-3.034, 10.808, 20.419], [2.288, 5.483, 20.419], [-2.376, 6.152, 20.459], [-5.044, 8.799, 20.424], [0.281, 3.474, 20.417], [-2.734, 8.5, 21.838], [2.636, 3.107, 21.743], [-0.029, 5.816, 21.804], [-4.711, 6.456, 21.801], [0.635, 1.12, 21.639], [-2.073, 3.831, 21.868]]}}], "notes_on_the_results": {"notes": ["in cell 1 the two interfaces together are rich in the semiconductor's anions, as the search could choose among a face's endings and add atoms; a real contact with fewer to draw on could have another barrier", "in 1 of its 3 cells the two crystals have mixed, so the interface isn't abrupt: the barrier there is that of the mixed layer found, and not of the contact's own crystal and face, and the interface energy includes the heat of that reaction, as far as this thin cell and short search let it go", "the search could add or remove atoms at the chemical potentials given, as if from a reservoir, and the interface energy includes what that gained; had the two crystals been their only source, with pure elements left over or the alloy's proportions shifted, the same cells would give 1.14 J/m², or less if those elements reacted in turn", "along (001) this ordered alloy is a stack of pure planes, and the search tried only three of each face's four endings, so which parent compound's layer meets the contact, and a surplus of up to a plane, may come from that limit or from only a slight preference"]}, "run_times": ["structure search with the learned potential PET-MAD, 4 runs (124 to 158 atoms): 584 to 828 s each on 16 vCPUs (AMD EPYC, Intel Xeon).", "r²SCAN relaxation in our DFT code, 3 runs (124 to 156 atoms): 179 to 358 s each on 16 vCPUs (AMD EPYC, Intel Xeon).", "r²SCAN single point in our DFT code (124 atoms): 508 s on 16 vCPUs (AMD EPYC).", "r²SCAN single point in our DFT code (156 atoms): 159 s on 60 vCPUs (AMD EPYC).", "r²SCAN single point in our DFT code (126 atoms): 140 s on 16 vCPUs (AMD EPYC)."]}